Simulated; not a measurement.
{"formula": "Ba2MgIn6", "space_group": "P-3m1", "property": "plasma frequency and Fermi velocity", "method": {"name": "r²SCAN", "program": "The DFT code and BoltzTraP2 26.3.1", "known_error": "In our tests on 28 metals, its plasma frequencies missed the measured ones by 13% in the median and were mostly too high, most of all in the magnets Fe and FeSn, at 1.7 and 2.6 times the measured."}, "notes": ["BoltzTraP2 interpolated the bands from 645 irreducible k-points. The sums over the Fermi surface are at 300 K, without spin–orbit coupling. The plasma frequency is Drude's, unscreened. All electrons are taken to have one mean free path λ, which isn't calculated. Correlations that make electrons heavier are left out."], "structure": {"cell": {"a": 6.747, "c": 6.799}, "sites": [["Ba", "2d", "1/3", "2/3", 0.1409], ["Mg", "1a", 0, 0, 0], ["In", "6i", 0.1754, 0.8246, 0.663]], "relaxed_in": "r²SCAN", "starting_structure": "a calculated one from the Alexandria database"}, "values": {"plasma_frequency_eV": 3.49, "rms_fermi_velocity_1e5_m_per_s": 5.54, "resistivity_times_mean_free_path_1e-16_ohm_m2": 24.3, "lowest_plasma_frequency_eV": 2.57, "highest_plasma_frequency_eV": 3.87, "resistivity_times_mean_free_path_along_best_axis_1e-16_ohm_m2": 20.5, "resistivity_times_mean_free_path_along_worst_axis_1e-16_ohm_m2": 38.1}, "ground_state": {"method": "r²SCAN", "program": "dft", "energy_above_hull_meV_per_atom": 59, "magnetic_order": "none"}, "notes_on_the_results": {"notes": ["The plasma frequency is 3.87 eV in the ab plane and 2.57 along c, with a root mean square of 3.49. On their own k-mesh, these sums have 0.45 states per eV and atom at the Fermi level.", "The resistivity times λ is 20.5 × 10⁻¹⁶ Ω m² in the ab plane and 38.1 along c, with a harmonic mean of 24.3."]}, "run_times": {"this_property": ["r²SCAN single point with band energies (9 atoms, 180 k-points, bands at 42 k-points): 16 s on 4 vCPUs (AMD EPYC).", "r²SCAN single point with band energies, 6 runs (9 atoms, 180 k-points): from 10 s (bands at 100 k-points) to 20 s (bands at 645 k-points) on 16 vCPUs (AMD EPYC), summing to 87 s.", "BoltzTraP2, band interpolation and Boltzmann transport, 4 runs (9 atoms, 6 bands): from 5 s (42 irreducible k-points) to 9 s (645 irreducible k-points) on 4 vCPUs (AMD EPYC), summing to 27 s.", "Together these used 26 vCPU-minutes."]}}